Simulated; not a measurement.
{"material": "β-Al₀.₅In₀.₂₅Ga₁.₂₅O₃/β-Al₀.₇₅In₀.₂₅GaO₃ on β-Ga₂O₃(−201)", "family": "junctions of β-Ga₂O₃'s alloys", "design": {"substrate": "beta-Ga2O3", "face": "-201", "first": "beta-Al0.5In0.25Ga1.25O3", "second": "beta-Al0.75In0.25GaO3"}, "junction": "β-Al₀.₅In₀.₂₅Ga₁.₂₅O₃/β-Al₀.₇₅In₀.₂₅GaO₃ on β-Ga₂O₃(−201)", "structure": "β-gallia", "substrate": "β-Ga₂O₃", "face": "(−201)", "method": {"program": "dft", "version": "0.2.0 for most permittivities and relaxations of superlattices", "settings": "PAW at 520 eV. Each layer is relaxed in r²SCAN as a strained bulk crystal. Its band edges are those of a dielectric-dependent hybrid, which is PBE0 with its share of exact exchange set once to the inverse of the layer's electronic permittivity in r²SCAN. r²SCAN adds the shifts from a finer k-mesh and from spin–orbit coupling. The potentials at the atoms of an r²SCAN superlattice line up the two layers, whose middles are held while the interfaces relax, and the barriers are the mean of its two interfaces'."}, "check_against_measurements": {"summary": "The barrier for electrons was compared with 10 measured junctions of β-(Al,Ga)₂O₃ on β-Ga₂O₃ (Bhuiyan et al., 2020, 2021 and 2023; Wakabayashi et al., 2018), each a valence offset from photoemission plus measured gaps, with up to 52% Al, which was rounded to eighths. Its mean error was 0.07 eV in a value and 0.12 eV in a change between two junctions, but nine of the ten come from one laboratory and are uncertain by 0.15 to 0.2 eV, and four are on (100), which isn't offered here since its calculated value depends by up to 0.2 eV on where the alloy's cell is cut. The barrier for holes, on which the type of alignment rests, failed its check, and the face's effect, alloys with In or more Al, other substrates and the gaps are unchecked.", "properties": {"barrier for electrons": {"bar": "met", "least_change_taken_as_resolved": "0.2 eV"}}, "failed": {"barrier for holes": "an error in a change of 0.133 eV, against a bar of 0.06 and 0.125 for predicting no change"}}, "warnings": "An alloy is one small ordered cell, the interfaces are undoped, and the atoms don't vibrate. Whether a layer could be grown, or would relax its strain, separate or take another structure, is untested.", "definitions": "The barrier for electrons is the second layer's conduction edge less the first's, and that for holes is the first's valence edge less the second's. Of the four methods, the last is the result, and the only one that the check against measurements speaks of. The substrate only sets the lattice in the plane. Strain is positive under tension, against a lattice that in an alloy is interpolated linearly between calculated ones.", "barriers_from_the_first_layer_into_the_second_eV": {"r²SCAN": {"electrons": 0.219, "holes": 0.036}, "HSE06": {"electrons": 0.21, "holes": 0.047}, "dielectric-dependent hybrid": {"electrons": 0.241, "holes": 0.103}, "that hybrid with spin–orbit coupling": {"electrons": 0.241, "holes": 0.103}}, "calculated_alignment": "straddling (type I)", "layers": [{"material": "β-Al₀.₅In₀.₂₅Ga₁.₂₅O₃", "is_an_ordered_model_of_an_alloy": true, "strains_along_the_cell_vectors_in_the_plane_percent": [-0.81, -0.49], "principal_strains_in_the_plane_percent": [-0.81, -0.49], "strain_along_the_growth_percent": 0.56, "mean_bonds_A": {"In–O": 2.13, "Al–O": 1.953, "Ga–O": 1.993, "Ga–O in tetrahedra": 1.844}, "electronic_permittivity_r2scan": 3.59, "share_of_exact_exchange": 0.278, "orbitals_of_the_edges_r2scan": {"valence": {"O 2p": 0.983, "Ga 3d": 0.01}, "conduction": {"O 2s": 0.295, "O 2p": 0.065, "In 5s": 0.135, "Al 3s": 0.076, "Ga 4s": 0.415, "Ga 4p": 0.009}}, "gap_eV": {"r²SCAN": 3.067, "HSE06": 4.171, "dielectric-dependent hybrid": 5.182, "that hybrid with spin–orbit coupling": 5.183}, "structure_before_relaxing_A": {"symbols": ["O", "O", "O", "O", "O", "O", "O", "O", "O", "O", "O", "O", "In", "Al", "Ga", "Al", "Ga", "Ga", "Ga", "Ga"], "cell": [[14.736743, 0.0, 0.0], [0.0, 3.039, 0.0], [3.447411, 0.0, 4.710045]], "positions": [[3.297545, 0.0, 1.02208], [10.665917, 1.5195, 1.02208], [13.063611, 0.0, 1.03621], [5.695239, 1.5195, 1.03621], [8.222989, 0.0, 1.248162], [15.59136, 1.5195, 1.248162], [9.961166, 0.0, 3.461883], [2.592794, 1.5195, 3.461883], [5.120543, 0.0, 3.673835], [12.488915, 1.5195, 3.673835], [14.88661, 0.0, 3.687966], [7.518238, 1.5195, 3.687966], [5.031177, 0.0, 0.02826], [12.399549, 1.5195, 0.02826], [13.152977, 0.0, 4.681785], [5.784605, 1.5195, 4.681785], [14.73769, 0.0, 1.813368], [7.369318, 1.5195, 1.813368], [3.446465, 0.0, 2.896678], [10.814836, 1.5195, 2.896678]]}, "structure_after_relaxing_A": {"symbols": ["O", "O", "O", "O", "O", "O", "O", "O", "O", "O", "O", "O", "In", "Al", "Ga", "Al", "Ga", "Ga", "Ga", "Ga"], "cell": [[14.736743, 0.0, 0.0], [0.0, 3.039, 0.0], [3.454112, 0.0, 4.717903]], "positions": [[3.11031, 0.0, 1.056234], [10.776393, 1.5195, 0.9615], [13.049876, -0.0, 0.972454], [5.741629, 1.5195, 1.210007], [8.310127, 0.0, 1.256267], [15.54212, 1.5195, 1.235841], [10.129218, -0.0, 3.386073], [2.533009, 1.5195, 3.507521], [5.002428, 0.0, 3.795764], [12.593011, 1.5195, 3.669541], [14.956164, -0.0, 3.687212], [7.335273, 1.5195, 3.676792], [5.019824, -0.0, 0.00072], [12.425003, 1.5195, -0.020959], [13.24002, -0.0, 4.690929], [5.64737, 1.5195, 4.727805], [14.694509, -0.0, 1.818486], [7.435745, 1.5195, 1.824459], [3.382413, 0.0, 2.915677], [10.984115, 1.5195, 2.80671]]}}, {"material": "β-Al₀.₇₅In₀.₂₅GaO₃", "is_an_ordered_model_of_an_alloy": true, "strains_along_the_cell_vectors_in_the_plane_percent": [-0.35, 0.07], "principal_strains_in_the_plane_percent": [-0.35, 0.07], "strain_along_the_growth_percent": 0.08, "mean_bonds_A": {"In–O": 2.132, "Al–O": 1.95, "Ga–O in tetrahedra": 1.846}, "electronic_permittivity_r2scan": 3.5, "share_of_exact_exchange": 0.286, "orbitals_of_the_edges_r2scan": {"valence": {"O 2p": 0.982, "Ga 3d": 0.009}, "conduction": {"O 2s": 0.293, "O 2p": 0.071, "In 5s": 0.152, "Al 3s": 0.124, "Ga 4s": 0.344, "Ga 4p": 0.009}}, "gap_eV": {"r²SCAN": 3.323, "HSE06": 4.428, "dielectric-dependent hybrid": 5.526, "that hybrid with spin–orbit coupling": 5.527}, "structure_before_relaxing_A": {"symbols": ["O", "O", "O", "O", "O", "O", "O", "O", "O", "O", "O", "O", "In", "Al", "Al", "Al", "Ga", "Ga", "Ga", "Ga"], "cell": [[14.736743, 0.0, 0.0], [0.0, 3.039, 0.0], [3.422588, 0.0, 4.676211]], "positions": [[3.292158, 0.0, 1.014738], [10.66053, 1.5195, 1.014738], [13.05815, 0.0, 1.028766], [5.689778, 1.5195, 1.028766], [8.216411, 0.0, 1.239196], [15.584782, 1.5195, 1.239196], [9.942921, 0.0, 3.437015], [2.574549, 1.5195, 3.437015], [5.101181, 0.0, 3.647445], [12.469553, 1.5195, 3.647445], [14.867173, 0.0, 3.661473], [7.498801, 1.5195, 3.661473], [5.031028, 0.0, 0.028057], [12.3994, 1.5195, 0.028057], [13.128303, 0.0, 4.648154], [5.759931, 1.5195, 4.648154], [14.728133, 0.0, 1.800341], [7.359761, 1.5195, 1.800341], [3.431198, 0.0, 2.87587], [10.79957, 1.5195, 2.87587]]}, "structure_after_relaxing_A": {"symbols": ["O", "O", "O", "O", "O", "O", "O", "O", "O", "O", "O", "O", "In", "Al", "Al", "Al", "Ga", "Ga", "Ga", "Ga"], "cell": [[14.736743, 0.0, 0.0], [0.0, 3.039, 0.0], [3.466158, 0.0, 4.676155]], "positions": [[3.111278, 0.0, 1.039505], [10.739568, 1.5195, 0.947756], [13.016521, 0.0, 0.985783], [5.78249, 1.5195, 1.181574], [8.375839, 0.0, 1.210131], [15.530991, 1.5195, 1.225555], [10.169881, 0.0, 3.357777], [2.509757, 1.5195, 3.48436], [4.998786, 0.0, 3.752545], [12.622782, 1.5195, 3.706159], [14.904583, 0.0, 3.676283], [7.354487, 1.5195, 3.623778], [5.032727, 0.0, -0.010642], [12.382154, 1.5195, -0.012887], [13.26635, 0.0, 4.659876], [5.660214, 1.5195, 4.67245], [14.67696, 0.0, 1.803752], [7.489216, 1.5195, 1.767479], [3.36806, 0.0, 2.897434], [11.036377, 1.5195, 2.792878]]}}], "superlattice": {"thicknesses_A": {"β-Al₀.₅In₀.₂₅Ga₁.₂₅O₃": 14.2, "β-Al₀.₇₅In₀.₂₅GaO₃": 14.0}, "atoms_held": [1, 4, 7, 10, 13, 16, 19, 22, 25, 28, 31, 34, 37, 40, 43, 46, 49, 52, 55, 58, 61, 64, 67, 70, 73, 76, 79, 82, 85, 88, 91, 94, 97, 100, 103, 106, 109, 112, 115, 118], "structure_before_relaxing_A": {"symbols": ["O", "O", "O", "O", "O", "O", "O", "O", "O", "O", "O", "O", "O", "O", "O", "O", "O", "O", "O", "O", "O", "O", "O", "O", "O", "O", "O", "O", "O", "O", "O", "O", "O", "O", "O", "O", "In", "In", "In", "Al", "Al", "Al", "Ga", "Ga", "Ga", "Al", "Al", "Al", "Ga", "Ga", "Ga", "Ga", "Ga", "Ga", "Ga", "Ga", "Ga", "Ga", "Ga", "Ga", "O", "O", "O", "O", "O", "O", "O", "O", "O", "O", "O", "O", "O", "O", "O", "O", "O", "O", "O", "O", "O", "O", "O", "O", "O", "O", "O", "O", "O", "O", "O", "O", "O", "O", "O", "O", "In", "In", "In", "Al", "Al", "Al", "Al", "Al", "Al", "Al", "Al", "Al", "Ga", "Ga", "Ga", "Ga", "Ga", "Ga", "Ga", "Ga", "Ga", "Ga", "Ga", "Ga"], "cell": [[14.736743, 0.0, 0.0], [0.0, 3.039, 0.0], [6.024067, 0.0, 28.182174]], "positions": [[3.11031, 0.0, 1.056234], [6.564422, 0.0, 5.774137], [10.018534, 0.0, 10.49204], [10.776393, 1.5195, 0.9615], [14.230505, 1.5195, 5.679403], [2.947874, 1.5195, 10.397306], [13.049876, 0.0, 0.972454], [1.767245, 0.0, 5.690357], [5.221357, 0.0, 10.40826], [5.741629, 1.5195, 1.210007], [9.195741, 1.5195, 5.92791], [12.649853, 1.5195, 10.645813], [8.310127, 0.0, 1.256267], [11.764239, 0.0, 5.97417], [15.218351, 0.0, 10.692073], [0.805377, 1.5195, 1.235841], [4.259489, 1.5195, 5.953744], [7.713601, 1.5195, 10.671647], [10.129218, 0.0, 3.386073], [13.58333, 0.0, 8.103976], [17.037442, 0.0, 12.821879], [2.533009, 1.5195, 3.507521], [5.987121, 1.5195, 8.225424], [9.441233, 1.5195, 12.943327], [5.002428, 0.0, 3.795764], [8.45654, 0.0, 8.513667], [11.910652, 0.0, 13.23157], [12.593011, 1.5195, 3.669541], [16.047123, 1.5195, 8.387444], [4.764492, 1.5195, 13.105347], [14.956164, 0.0, 3.687212], [3.673533, 0.0, 8.405115], [7.127645, 0.0, 13.123018], [7.335273, 1.5195, 3.676792], [10.789385, 1.5195, 8.394695], [14.243497, 1.5195, 13.112598], [5.019824, 0.0, 0.00072], [8.473936, 0.0, 4.718623], [11.928048, 0.0, 9.436526], [18.44907, 1.5195, 28.161215], [1.142372, 1.5195, 4.696944], [4.596484, 1.5195, 9.414847], [13.24002, 0.0, 4.690929], [16.694132, 0.0, 9.408832], [5.411501, 0.0, 14.126735], [5.64737, 1.5195, 4.727805], [9.101482, 1.5195, 9.445708], [12.555594, 1.5195, 14.163611], [14.694509, 0.0, 1.818486], [3.411878, 0.0, 6.536389], [6.86599, 0.0, 11.254292], [7.435745, 1.5195, 1.824459], [10.889857, 1.5195, 6.542362], [14.343969, 1.5195, 11.260265], [3.382413, 0.0, 2.915677], [6.836525, 0.0, 7.63358], [10.290637, 0.0, 12.351483], [10.984115, 1.5195, 2.80671], [14.438227, 1.5195, 7.524613], [3.155596, 1.5195, 12.242516], [13.473613, 0.0, 15.193214], [16.939771, 0.0, 19.869369], [5.669186, 0.0, 24.545524], [6.36516, 1.5195, 15.101465], [9.831318, 1.5195, 19.77762], [13.297476, 1.5195, 24.453775], [8.642113, 0.0, 15.139492], [12.108271, 0.0, 19.815647], [15.574429, 0.0, 24.491802], [16.144825, 1.5195, 15.335283], [4.87424, 1.5195, 20.011438], [8.340398, 1.5195, 24.687593], [4.001431, 0.0, 15.36384], [7.467589, 0.0, 20.039995], [10.933747, 0.0, 24.71615], [11.156583, 1.5195, 15.379264], [14.622741, 1.5195, 20.055419], [18.088899, 1.5195, 24.731574], [5.795473, 0.0, 17.511486], [9.261631, 0.0, 22.187641], [12.727789, 0.0, 26.863796], [12.872092, 1.5195, 17.638069], [16.33825, 1.5195, 22.314224], [19.804408, 1.5195, 26.990379], [15.361121, 0.0, 17.906254], [18.827279, 0.0, 22.582409], [7.556694, 0.0, 27.258564], [8.248374, 1.5195, 17.859868], [11.714532, 1.5195, 22.536023], [15.18069, 1.5195, 27.212178], [10.530175, 0.0, 17.829992], [13.996333, 0.0, 22.506147], [17.462491, 0.0, 27.182302], [17.716822, 1.5195, 17.777487], [6.446237, 1.5195, 22.453642], [9.912395, 1.5195, 27.129797], [15.395062, 0.0, 14.143067], [4.124477, 0.0, 18.819222], [7.590635, 0.0, 23.495377], [8.007746, 1.5195, 14.140822], [11.473904, 1.5195, 18.816977], [14.940062, 1.5195, 23.493132], [8.891942, 0.0, 18.813585], [12.3581, 0.0, 23.48974], [15.824258, 0.0, 28.165895], [16.022549, 1.5195, 18.826159], [19.488707, 1.5195, 23.502314], [8.218122, 1.5195, 28.178469], [10.302552, 0.0, 15.957461], [13.76871, 0.0, 20.633616], [17.234868, 0.0, 25.309771], [17.851551, 1.5195, 15.921188], [6.580966, 1.5195, 20.597343], [10.047124, 1.5195, 25.273498], [13.730395, 0.0, 17.051143], [17.196553, 0.0, 21.727298], [5.925968, 0.0, 26.403453], [6.661969, 1.5195, 16.946587], [10.128127, 1.5195, 21.622742], [13.594285, 1.5195, 26.298897]]}, "structure_after_relaxing_A": {"symbols": ["O", "O", "O", "O", "O", "O", "O", "O", "O", "O", "O", "O", "O", "O", "O", "O", "O", "O", "O", "O", "O", "O", "O", "O", "O", "O", "O", "O", "O", "O", "O", "O", "O", "O", "O", "O", "In", "In", "In", "Al", "Al", "Al", "Ga", "Ga", "Ga", "Al", "Al", "Al", "Ga", "Ga", "Ga", "Ga", "Ga", "Ga", "Ga", "Ga", "Ga", "Ga", "Ga", "Ga", "O", "O", "O", "O", "O", "O", "O", "O", "O", "O", "O", "O", "O", "O", "O", "O", "O", "O", "O", "O", "O", "O", "O", "O", "O", "O", "O", "O", "O", "O", "O", "O", "O", "O", "O", "O", "In", "In", "In", "Al", "Al", "Al", "Al", "Al", "Al", "Al", "Al", "Al", "Ga", "Ga", "Ga", "Ga", "Ga", "Ga", "Ga", "Ga", "Ga", "Ga", "Ga", "Ga"], "cell": [[14.736743, 0.0, 0.0], [0.0, 3.039, 0.0], [6.024067, 0.0, 28.182174]], "positions": [[3.113868, 0.0, 1.054146], [6.564422, 0.0, 5.774137], [10.017333, -0.0, 10.488515], [10.727668, 1.5195, 0.95842], [14.230505, 1.5195, 5.679403], [2.9474, 1.5195, 10.394652], [13.021026, -0.0, 0.990997], [1.767245, 0.0, 5.690357], [5.218769, -0.0, 10.405378], [5.778474, 1.5195, 1.203922], [9.195741, 1.5195, 5.92791], [12.646612, 1.5195, 10.643264], [8.367699, 0.0, 1.232145], [11.764239, 0.0, 5.97417], [15.217505, -0.0, 10.688915], [0.794543, 1.5195, 1.23232], [4.259489, 1.5195, 5.953744], [7.713443, 1.5195, 10.667987], [10.135291, 0.0, 3.394447], [13.58333, 0.0, 8.103976], [17.044284, 0.0, 12.814737], [2.53105, 1.5195, 3.504938], [5.987121, 1.5195, 8.225424], [9.445202, 1.5195, 12.939326], [5.001697, -0.0, 3.794483], [8.45654, 0.0, 8.513667], [11.909473, -0.0, 13.223297], [12.59151, 1.5195, 3.666584], [16.047123, 1.5195, 8.387444], [4.777266, 1.5195, 13.095134], [14.954632, -0.0, 3.686344], [3.673533, 0.0, 8.405115], [7.136174, 0.0, 13.11177], [7.34655, 1.5195, 3.66114], [10.789385, 1.5195, 8.394695], [14.240876, 1.5195, 13.102832], [5.032401, 0.0, 0.004865], [8.473936, 0.0, 4.718623], [11.927221, -0.0, 9.432137], [18.407618, 1.5195, 28.184224], [1.142372, 1.5195, 4.696944], [4.594148, 1.5195, 9.410988], [13.237463, -0.0, 4.688568], [16.694132, 0.0, 9.408832], [5.42514, 0.0, 14.121031], [5.64912, 1.5195, 4.721736], [9.101482, 1.5195, 9.445708], [12.554941, 1.5195, 14.151934], [14.682279, -0.0, 1.818475], [3.411878, 0.0, 6.536389], [6.863722, -0.0, 11.245965], [7.481734, 1.5195, 1.802327], [10.889857, 1.5195, 6.542362], [14.342095, 1.5195, 11.251218], [3.380998, -0.0, 2.915803], [6.836525, 0.0, 7.63358], [10.290614, -0.0, 12.344061], [10.980416, 1.5195, 2.802321], [14.438227, 1.5195, 7.524613], [3.165481, 1.5195, 12.238634], [13.470334, -0.0, 15.195087], [16.939771, 0.0, 19.869369], [5.670406, 0.0, 24.548858], [6.414735, 1.5195, 15.104879], [9.831318, 1.5195, 19.77762], [13.297892, 1.5195, 24.456452], [8.671557, 0.0, 15.119854], [12.108271, 0.0, 19.815647], [15.576779, 0.0, 24.494724], [16.108012, 1.5195, 15.341106], [4.87424, 1.5195, 20.011438], [8.343715, 1.5195, 24.690311], [3.943678, -0.0, 15.387419], [7.467589, 0.0, 20.039995], [10.93448, 0.0, 24.718798], [11.16783, 1.5195, 15.382952], [14.622741, 1.5195, 20.055419], [18.088763, 1.5195, 24.734832], [5.789648, -0.0, 17.503356], [9.261631, 0.0, 22.187641], [12.72068, -0.0, 26.87031], [12.874491, 1.5195, 17.640731], [16.33825, 1.5195, 22.314224], [19.800914, 1.5195, 26.993979], [15.362164, 0.0, 17.907921], [18.827279, 0.0, 22.582409], [7.557959, 0.0, 27.266932], [8.249799, 1.5195, 17.862837], [11.714532, 1.5195, 22.536023], [15.167613, 1.5195, 27.223455], [10.531588, 0.0, 17.830821], [13.996333, 0.0, 22.506147], [17.45369, -0.0, 27.193281], [17.70655, 1.5195, 17.79258], [6.446237, 1.5195, 22.453642], [9.91543, 1.5195, 27.139028], [15.382377, -0.0, 14.138342], [4.124477, 0.0, 18.819222], [7.591531, 0.0, 23.499494], [8.049636, 1.5195, 14.117822], [11.473904, 1.5195, 18.816977], [14.942373, 1.5195, 23.496941], [8.894378, 0.0, 18.815987], [12.3581, 0.0, 23.48974], [15.810409, -0.0, 28.172022], [16.020618, 1.5195, 18.832709], [19.488707, 1.5195, 23.502314], [8.218691, 1.5195, 28.190083], [10.314957, 0.0, 15.957544], [13.76871, 0.0, 20.633616], [17.237069, 0.0, 25.318187], [17.80529, 1.5195, 15.942827], [6.580966, 1.5195, 20.597343], [10.049282, 1.5195, 25.282121], [13.732076, 0.0, 17.050911], [17.196553, 0.0, 21.727298], [5.926118, 0.0, 26.410538], [6.665644, 1.5195, 16.95162], [10.128127, 1.5195, 21.622742], [13.584925, 1.5195, 26.303101]]}}, "run_times": ["r²SCAN relaxation of a strained layer in the DFT code (20 atoms): 26 s on 16 vCPUs (AMD EPYC).", "r²SCAN bands and permittivity of a strained layer in the DFT code (20 atoms): 62 s on 16 vCPUs (AMD EPYC).", "r²SCAN, HSE06, dielectric-dependent hybrid and spin–orbit levels of a strained layer in the DFT code (20 atoms): 37 s on 16 vCPUs (AMD EPYC).", "r²SCAN relaxation of a strained layer in the DFT code (20 atoms): 77 s on 16 vCPUs (AMD EPYC).", "r²SCAN bands and permittivity of a strained layer in the DFT code (20 atoms): 299 s on 16 vCPUs (AMD EPYC).", "r²SCAN, HSE06, dielectric-dependent hybrid and spin–orbit levels of a strained layer in the DFT code (20 atoms): 43 s on 16 vCPUs (AMD EPYC).", "r²SCAN relaxation of the superlattice (120 atoms): 164 s on 16 vCPUs (Intel Xeon)."]}